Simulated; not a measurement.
{"formula": "PbVO3Cl", "space_group": "Pnma", "property": "relaxed structure and ground state", "method": {"name": "PBE+U (U = 2.4 eV on V)", "program": "dft", "in_general": "The crystal is relaxed with density functional theory in a plane-wave PAW code, using PBE+U, with spin. That is PBE, a GGA functional, with Dudarev's U of 2.4 eV on V, 2.8 eV on Cr, 3.9 eV on Mn, 3.5 eV on Fe, 3.32 eV on Co, 6.2 eV on Ni, 4.38 eV on Mo and 6.2 eV on W. DFT starts from a learned potential's guess (PET-MAD or PET-OMat) where that lies near the starting structure, and from the starting structure too where the guess goes far. A few collinear magnetic orders are tried wherever a moment survives, and the relaxation keeps the starting symmetry unless such an order, or an order of the orbitals, lowers it. All this is at 0 K, for perfectly ordered crystals, without zero-point energy, spin–orbit coupling or long-range dispersion forces. Each U acts on the metal's d orbitals, made orthogonal to its neighbours' orbitals. The values are those that Wang et al. use (2021, Sci. Rep. 11, 15496), but we refitted V's, Cr's and Fe's to measured enthalpies, since theirs act on other orbitals and are too strong on these. With a U the d electrons can settle in several states. So where a magnetic ion's electrons have a choice of orbitals, or a magnet has little or no gap, the DFT code searches for the lowest state within the cell. Where its orbitals have less symmetry than the crystal, the atoms are free to follow.", "caveats": ["Spin–orbit coupling, which is left out, may narrow this gap. In our tests on 186 insulators with lead, pooled over methods from PBE and r²SCAN to hybrids and G₀W₀, it took 0.3 eV off the gap in the median, and up to 1.4.", "The reference energies of O₂, F₂, Cl₂ and each metal with a U, and most values of U, were fitted to measured formation enthalpies, which may have included this crystal's."]}, "structure": {"cell": {"a": 10.623, "b": 5.328, "c": 7.403}, "sites": [["Pb", "4c", 0.1534, 0.25, 0.1191], ["V", "4c", 0.0275, 0.25, 0.5677], ["O", "4c", 0.134, 0.25, 0.7235], ["O", "8d", 0.0819, 0.0088, 0.387], ["Cl", "4c", 0.3944, 0.25, 0.4501]], "relaxed_in": "PBE+U (U = 2.4 eV on V)", "starting_structure": "a measured one from the Crystallography Open Database", "before_relaxation": {"space_group": "Pnma", "cell": {"a": 10.022, "b": 5.287, "c": 7.171}, "sites": [["Pb", "4c", 0.1701, 0.25, 0.1154], ["V", "4c", 0.0274, 0.25, 0.5681], ["O", "4c", 0.1401, 0.25, 0.7284], ["O", "8d", 0.0892, 0.0084, 0.3867], ["Cl", "4c", 0.3951, 0.25, 0.447]]}}, "values": {"volume_Å3_per_atom": 17.46, "density_g_per_cm3": 5.41, "formation_energy_eV_per_atom": -2.01, "band_gap_eV": 2.46, "least_direct_gap_eV": 2.55, "magnetic_order": "none"}, "measured": ["Measured at 153 K: a = 10.022 Å, b = 5.287 Å and c = 7.171 Å (Sahin and Emirdag-Eanes, Zeitschrift für Kristallographie - New Crystal Structures 222, 159, 2007; COD 8102966). The relaxed volume is 10.3% larger. In the measured cell, the relaxed fractional coordinates put every atom within 0.17 Å of its measured place."], "notes_on_the_results": {"notes": ["Relaxed PbVO₃Cl: space group Pnma, 24 atoms in the primitive cell, 17.46 Å³ per atom, 5.41 g/cm³", "Neighbours: Pb has 3 O (2 at 2.48 and 1 at 2.94 Å, the nearest two 62° apart) and 3 Cl (1 at 2.80 and 2 at 2.99 Å) [1 more Cl at 3.54 Å]. V has 5 O (1 at 1.62, 2 at 1.83 and 2 at 1.94 Å) [VO₅ square pyramid]. O1 has 1 V at 1.62 Å and 1 Pb at 2.94 Å (V–O–Pb 140°). O2 has 2 V at 1.83 and 1.94 Å (101° apart) and 1 Pb at 2.48 Å. Cl has 3 Pb (1 at 2.80 and 2 at 2.99 Å). The shortest V–V distance is 2.91 Å and Pb–V 3.58 Å.", "The strongest bonds, judged by their lengths, form layers, and the shortest contact between those is O–Cl at 3.43 Å.", "DFT ends in this structure both from the starting structure and from a learned potential's guess.", "Formation energy: −2.010 eV per atom, from fcc Pb (space group Fm-3m), V's fitted energy, O₂'s fitted energy and Cl₂'s fitted energy.", "Magnetism: no moments survive from a start with parallel spins.", "Occupations of the d shells' natural orbitals, out of 1 for each spin, with U = 2.4 eV on V: V, 0.39, 0.36, 0.34 × 2, 0.19 in both spins.", "Band gap (PBE+U): 2.46 eV, indirect, from a point near k = (0, 0.43, 0.41) to the zone-boundary point k = (0.5, 0, 0.5). The least direct gap is 2.55 eV, at Γ. Spin–orbit coupling, which is left out, may narrow this gap. In our tests on 186 insulators with lead, pooled over methods from PBE and r²SCAN to hybrids and G₀W₀, it took 0.3 eV off the gap in the median, and up to 1.4. Here k is in the reciprocal axes of the conventional cell."]}, "run_times": {"this_calculation": ["The learned potential PET-OMat, first guess at the structure, which DFT may not use (24 atoms): 11 s on 4 vCPUs (AMD EPYC).", "PBE+U single point, 2 runs (24 atoms, 36 k-points, spin-polarised): 34 to 35 s each on 4 vCPUs (AMD EPYC).", "PBE+U relaxation, 2 runs (24 atoms): 10 s (96 k-points, 2 steps) and 15 s (36 k-points, 9 steps) on 16 vCPUs (AMD EPYC).", "PBE+U relaxation, 2 runs (24 atoms): 19 s (16 k-points, 7 steps) and 26 s (18 k-points, 6 steps) on 4 vCPUs (AMD EPYC).", "PBE+U single point with band energies, 2 runs (24 atoms, 96 k-points): 8 s (bands at 24 k-points) and 15 s (bands at 53 k-points) on 16 vCPUs.", "PBE+U single point with band energies, 3 runs (24 atoms, 96 k-points): from 17 s (bands at 7 k-points) to 20 s (bands at 11 k-points) on 4 vCPUs (AMD EPYC), summing to 56 s.", "Together these used 25 vCPU-minutes."]}}